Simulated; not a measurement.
{"formula": "FeOCl", "space_group": "Pmmn", "property": "how the gap and the moments change with volume and pressure", "method": {"name": "a calculation under pressure, starting from the crystal as relaxed in vdW-DF2", "program": "VASP 6.6.1", "run_in": "vdW-DF2", "as_run": ["VASP calculated the response to pressure, in vdW-DF2."], "in_general": "The crystal is held at 2% less and more volume, or 1% if its gap is narrow, with its shape and atoms relaxed, in the ground state's own method and magnetic order. The gap is that method's own, and not a hybrid's. No slope counts where the two sides differ widely, as when another band edge or spin state takes over. Our DFT code or VASP gives each cell's forces, stress, moments and levels. Our DFT code relaxes the atoms, and our own scripts do so for VASP, whose stress they correct for its cutoff. They also choose the cells and take differences."}, "structure": {"origin_choice": 2, "cell": {"a": 3.485, "b": 3.697, "c": 8.064}, "sites": [["Fe", "2a", 0.25, 0.25, 0.1237], ["O", "2b", 0.25, 0.75, 0.053], ["Cl", "2b", 0.25, 0.75, 0.6694]], "relaxed_in": "vdW-DF2", "starting_structure": "a measured one from the Crystallography Open Database"}, "values": {"gap's_slope_with_the_logarithm_of_the_volume_in_eV": 0.79, "gap's_slope_with_pressure_in_meV_per_GPa": -27.8, "least_direct_gap's_slope_with_the_logarithm_of_the_volume_in_eV": 0.52, "growth_of_the_moments_for_1%_more_volume_in_%": 0.13, "bulk_modulus_under_hydrostatic_pressure_in_GPa": 28}, "notes_on_the_results": {"notes": ["VASP calculated the response to pressure, in vdW-DF2.", "Under pressure: with 1% less and more volume (steps of 0.01 in ln V), and the shape and atoms relaxed, in the same magnetic order, the pressure changes by +0.31 and −0.26 GPa, which is a bulk modulus of 28.4 GPa. Each 1% of volume changes a by 0.10%, b by 0.09% and c by 0.81%.", "The vdW-DF2 gap changes by −8 meV when squeezed and by +8 meV when stretched, so dE/d ln V is 0.79 eV and dE/dP is −27.8 meV per GPa.", "The least direct gap changes by −5 meV when squeezed and by +5 meV when stretched, so its dE/d ln V is 0.52 eV and its dE/dP is −18.5 meV per GPa.", "The integral of the spin density's size, which is 1.30 μB per atom, changes by −0.13% when squeezed and by +0.12% when stretched, so d ln m/d ln V is 0.13."]}, "run_times": {"this_calculation": ["The learned potential PET-OMat, finite-difference Hessian to precondition DFT's relaxation, 9 runs (12 atoms): 8 to 9 s each on 4 vCPUs (AMD EPYC), summing to 74 s.", "VASP, vdW-DF2 relaxation in a fixed cell, 9 runs (12 atoms, 192 k-points, spin-polarised): from 6.5 min (1 step) to 19 min (3 steps) on 16 vCPUs, summing to 1.7 h.", "VASP, vdW-DF2 single point with band energies, 3 runs (12 atoms, 192 k-points, spin-polarised): from 12 min to 19 min (both of those: bands at 192 k-points) on 16 vCPUs (AMD EPYC), summing to 49 min.", "Together these used 41 vCPU-hours."]}}